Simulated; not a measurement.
{"material": "amorphous SiO₂/largely crystalline HfO₂ with an oxide layer of 75% Sn and 25% Tm", "family": "dipole layers between amorphous silica and largely crystalline hafnia", "design": {"dopant": "Sn", "codopant": "Tm", "share": 25}, "added_cations_1e14_per_cm2": {"Sn": 5.44, "Tm": 1.81}, "method": "Learned potentials made this structure. NEP89 quenched the two films, and PET-MAD relaxed them, and then, with every mass set to 25 u, melted the middle of the stack at 5000 K, held it at 3200 K for 4.5 ps, cooled it to 1400 K in 9 ps and then to 100 K, and relaxed it. r²SCAN in our DFT code at 500 eV (PAW, Γ point, dipole correction) then relaxed it for up to 12 steps, towards 0.12 eV/Å. Atoms tagged 0 stayed where the potentials put them, and those tagged 2 moved as one body. The undoped stacks' and crystalline oxides' values were calculated beforehand in our DFT code, with the same PAW files. A threshold shift is the vacuum step of a blank, which is the same stack with a layer of HfO₂, less this stack's. The learned potential is poor for open 4f shells, so it melted Lu in place of Tm, and only the DFT relaxation tells the two apart. There Tm is trivalent, with its 4f electrons held in the core, so their levels are left out of the gap.", "check_against_measurements": "This method missed its check: for six elements, differences between mean shifts were 0.32 V off, where 0.25 was allowed and predicting no change gives 0.44. That supports a large change's direction, and not its size. The other quantities are unchecked. No measured shift was compared for Sn. No measured shift was compared for Tm.", "limits": "There is no silicon channel, gate metal or fixed charge, and the layer was put at the interface by hand. The potentials have no explicit long-range electrostatics. PET-MAD's energies favour large dipoles more than r²SCAN's do, so it probably exaggerates differences between layers. The slab's free faces can set its gap. The melt's height is fixed by an assumed volume for each oxide, which the added thickness mostly repeats.", "note": "This is one small glass. Its step scatters from glass to glass by 0.6 to 1.2 V, depending on the layer, so only the mean of many is a prediction. A state's shares are as our DFT code divides it among the atoms, and another division would give other shares.", "caution": "Some of these results are doubtful; see the notes after them.", "zero_of_the_shifts": "The blank only adds HfO₂ to HfO₂, which should shift nothing, yet its vacuum step lies 0.26 ± 0.05 V from that of the stack with no layer, for an unknown cause. So the zero of these shifts is unsure by about that much, and those from the blank were mostly more negative than the measured ones. This layer's mean shift is negative from the blank and positive from the stack with no layer, so the calculation doesn't show which way it moves a threshold.", "threshold_shift_of_all_cells_V": {"mean": -0.07, "standard_error": 0.075, "cells": 117, "mean_from_the_stack_with_no_layer": 0.19}, "r2SCAN": {"vacuum_step_hafnia_less_silica_eV": -2.149, "slab_gap_eV": 2.66, "highest_filled_state_shares": {"Si": 0.04, "O": 0.95, "Hf": 0.0, "Tm": 0.01, "Sn": 0.0}, "lowest_empty_state_shares": {"Si": 0.01, "O": 0.59, "Hf": 0.04, "Tm": 0.01, "Sn": 0.35}, "threshold_shift_V": 0.297, "largest_force_left_eV_per_angstrom": 1.116, "dopants": {"Sn": {"effective_coordination_number": 5.02, "oxygen_bond_angstrom": 2.028, "share_of_its_oxygens_on_Si": 0.24, "share_of_its_oxygens_on_Hf": 0.68}, "Tm": {"effective_coordination_number": 4.48, "oxygen_bond_angstrom": 2.139, "share_of_its_oxygens_on_Si": 0.8, "share_of_its_oxygens_on_Hf": 0.2}}, "Si_O_Si_bridges": 43, "oxygens_on_one_Si": 11, "O_O_bonds": 0}, "structure_from_the_learned_potentials": {"cell_angstrom": [10.5, 10.5, 29.0], "elements": "Si Si Si O O O O O Si O O O O O O O O O Si O Si O O O Si O O O O O Si O Si O O Si Si O Si Si Si O O O Si O O O Si O O Si O Si Si O O O O O O O O Si O O O Si Si O Si Si Hf O O Hf Hf O Hf O O O O O O Hf O Hf O Hf Hf O O Hf Hf O O O O Hf O O Hf O O O O Hf Hf Hf O Hf O O O O O Hf O O O O O Hf O Hf Hf O Hf O O O Hf O Hf O O O O O Hf O O O O Tm O Sn O O O Sn Sn O O Sn O O O O O Sn O O Tm O Sn", "tags": "10100011001001011011010010101011010110001111011001101101000110010101100012212221222112122222121212221112112111221111212111212122111122222121112111111111111111111111111", "positions_angstrom": [[4.492, 8.39, 11.281], [5.356, 6.507, 5.866], [5.693, 1.373, 9.091], [4.18, 5.397, 5.705], [1.628, 4.806, 5.634], [1.114, 8.47, 7.8], [5.38, 2.052, 10.605], [4.918, 4.013, 12.389], [8.049, 5.33, 6.078], [6.78, 2.412, 8.531], [10.466, 1.211, 13.585], [6.089, 2.103, 6.014], [2.906, 4.525, 7.93], [4.093, 10.105, 10.946], [0.042, 10.028, 6.002], [9.035, 3.102, 12.739], [4.911, 6.738, 12.191], [6.75, 5.894, 5.273], [2.826, 5.611, 9.157], [6.598, 0.863, 15.565], [1.043, 8.726, 6.208], [5.254, 7.989, 9.894], [2.514, 9.02, 5.649], [9.442, 9.755, 8.334], [0.638, 1.761, 9.558], [4.476, 9.098, 7.552], [2.908, 7.966, 11.498], [7.927, 3.803, 6.587], [1.864, 10.252, 12.232], [8.487, 1.21, 6.783], [9.67, 4.484, 13.341], [2.005, 0.911, 9.81], [0.017, 8.71, 8.958], [10.398, 5.057, 11.972], [3.513, 2.834, 5.993], [2.783, 0.566, 11.186], [9.474, 1.572, 12.337], [0.571, 7.324, 5.548], [4.574, 1.642, 6.366], [4.758, 7.742, 8.386], [4.65, 2.483, 12.012], [10.115, 1.408, 10.807], [6.434, 0.032, 9.476], [5.307, 1.424, 13.079], [0.358, 5.767, 5.987], [0.857, 3.338, 9.853], [0.664, 8.9, 10.439], [5.62, 6.753, 7.449], [9.351, 6.058, 8.513], [1.39, 5.781, 9.916], [9.292, 4.925, 9.653], [4.083, 9.208, 5.972], [3.862, 5.169, 10.333], [0.237, 4.735, 10.422], [9.804, 0.37, 7.206], [9.56, 7.446, 9.25], [4.896, 7.964, 5.247], [0.142, 5.61, 7.608], [4.504, 1.344, 7.97], [8.253, 0.572, 12.371], [2.695, 5.302, 12.788], [0.369, 1.413, 7.91], [4.37, 0.25, 5.548], [4.031, 5.344, 11.946], [9.456, 5.36, 5.252], [0.818, 8.094, 13.181], [3.315, 7.041, 8.553], [1.496, 8.72, 11.828], [10.402, 0.774, 15.134], [8.207, 6.273, 7.399], [3.06, 4.377, 6.306], [7.349, 2.369, 6.995], [6.049, 7.676, 18.317], [9.912, 5.1, 23.697], [6.415, 7.907, 23.752], [8.137, 9.979, 19.634], [1.165, 9.058, 23.321], [9.914, 10.35, 23.698], [8.162, 3.807, 23.326], [4.392, 6.214, 17.95], [1.164, 7.588, 21.93], [1.162, 5.064, 21.738], [2.912, 5.1, 23.692], [1.22, 8.778, 18.192], [4.618, 1.236, 18.25], [2.914, 1.224, 22.222], [6.481, 0.991, 20.092], [8.166, 9.057, 23.325], [6.41, 2.657, 23.753], [6.413, 1.221, 22.227], [1.163, 3.808, 23.32], [8.161, 2.336, 21.939], [10.001, 1.894, 16.187], [2.914, 6.474, 22.222], [8.286, 4.765, 19.53], [4.672, 10.313, 21.74], [8.121, 8.423, 17.98], [2.914, 7.91, 23.748], [4.669, 5.064, 21.741], [4.664, 3.808, 23.323], [6.428, 3.66, 19.861], [2.972, 6.118, 20.119], [1.054, 10.3, 19.574], [8.164, 7.587, 21.936], [4.055, 8.582, 18.793], [6.594, 6.116, 16.738], [8.163, 5.061, 21.742], [0.767, 8.568, 15.116], [9.98, 7.438, 18.437], [2.977, 2.518, 17.503], [4.666, 7.588, 21.934], [9.911, 1.222, 22.225], [9.866, 8.969, 19.832], [8.222, 3.223, 18.088], [4.588, 6.14, 14.727], [6.423, 6.213, 19.878], [8.163, 10.312, 21.743], [6.508, 2.198, 18.417], [6.413, 5.098, 23.699], [9.875, 1.011, 19.889], [9.962, 7.425, 16.163], [1.176, 6.192, 18.196], [1.162, 10.313, 21.738], [10.126, 2.34, 18.142], [9.917, 7.909, 23.748], [4.694, 10.307, 19.639], [4.667, 9.058, 23.323], [1.161, 2.337, 21.931], [1.347, 4.74, 19.577], [7.896, 0.567, 17.934], [6.369, 8.988, 19.831], [9.801, 6.272, 20.097], [6.415, 6.471, 22.226], [4.664, 2.338, 21.933], [9.913, 6.473, 22.224], [6.414, 10.348, 23.701], [2.915, 10.35, 23.691], [3.509, 1.679, 15.78], [2.912, 2.66, 23.746], [1.152, 3.584, 17.831], [4.712, 4.854, 19.655], [2.883, 0.495, 20.187], [9.914, 2.659, 23.75], [5.817, 9.052, 16.922], [3.109, 4.274, 16.193], [2.097, 5.416, 14.717], [9.386, 9.939, 15.359], [4.788, 0.565, 14.886], [8.413, 5.355, 14.043], [0.274, 4.513, 14.505], [3.12, 3.601, 19.415], [8.352, 6.311, 15.779], [2.7, 7.428, 17.895], [10.04, 3.736, 19.793], [5.736, 8.896, 12.324], [4.926, 5.078, 16.322], [5.168, 3.627, 17.648], [3.11, 2.021, 11.862], [8.839, 5.796, 17.8], [1.279, 10.422, 15.396], [1.41, 1.146, 18.135], [5.513, 7.756, 14.008], [7.343, 7.995, 14.883], [2.236, 7.392, 15.88], [6.486, 0.186, 11.534], [4.256, 9.216, 14.532], [7.573, 9.763, 16.263]]}, "structure_after_r2SCAN": {"cell_angstrom": [10.5, 10.5, 29.0], "elements": "Si Si Si O O O O O Si O O O O O O O O O Si O Si O O O Si O O O O O Si O Si O O Si Si O Si Si Si O O O Si O O O Si O O Si O Si Si O O O O O O O O Si O O O Si Si O Si Si Hf O O Hf Hf O Hf O O O O O O Hf O Hf O Hf Hf O O Hf Hf O O O O Hf O O Hf O O O O Hf Hf Hf O Hf O O O O O Hf O O O O O Hf O Hf Hf O Hf O O O Hf O Hf O O O O O Hf O O O O Tm O Sn O O O Sn Sn O O Sn O O O O O Sn O O Tm O Sn", "tags": "10100011001001011011010010101011010110001111011001101101000110010101100012212221222112122222121212221112112111221111212111212122111122222121112111111111111111111111111", "positions_angstrom": [[4.559, 8.179, 11.235], [5.356, 6.507, 5.866], [5.747, 1.287, 9.006], [4.18, 5.397, 5.705], [1.628, 4.806, 5.634], [1.114, 8.47, 7.8], [5.458, 1.833, 10.55], [4.994, 3.822, 12.308], [8.049, 5.33, 6.078], [6.78, 2.412, 8.531], [10.654, 0.935, 13.215], [6.089, 2.103, 6.014], [2.906, 4.525, 7.93], [4.224, 9.94, 10.917], [0.042, 10.028, 6.002], [8.971, 2.764, 12.564], [4.907, 6.566, 12.053], [6.75, 5.894, 5.273], [2.836, 5.595, 9.16], [6.885, 0.61, 15.635], [1.043, 8.726, 6.208], [5.37, 7.906, 9.85], [2.514, 9.02, 5.649], [9.442, 9.755, 8.334], [0.743, 1.69, 9.498], [4.476, 9.098, 7.552], [2.965, 7.782, 11.299], [7.927, 3.803, 6.587], [2.04, 10.017, 12.19], [8.487, 1.21, 6.783], [9.466, 4.224, 13.056], [2.101, 0.845, 9.832], [0.017, 8.71, 8.958], [10.422, 4.783, 11.884], [3.513, 2.834, 5.993], [2.909, 0.399, 11.17], [9.525, 1.28, 12.12], [0.571, 7.324, 5.548], [4.574, 1.642, 6.366], [4.758, 7.742, 8.386], [4.816, 2.268, 11.987], [10.112, 1.272, 10.593], [6.527, -0.061, 9.23], [5.623, 1.237, 12.994], [0.358, 5.767, 5.987], [0.949, 3.259, 9.809], [0.674, 8.883, 10.422], [5.62, 6.753, 7.449], [9.351, 6.058, 8.513], [1.382, 5.753, 9.902], [9.313, 4.869, 9.604], [4.083, 9.208, 5.972], [3.796, 5.023, 10.344], [0.273, 4.638, 10.317], [9.804, 0.37, 7.206], [9.556, 7.441, 9.265], [4.896, 7.964, 5.247], [0.142, 5.61, 7.608], [4.504, 1.344, 7.97], [8.369, 0.21, 12.154], [2.741, 5.046, 12.896], [0.369, 1.413, 7.91], [4.37, 0.25, 5.548], [4.029, 5.138, 11.958], [9.456, 5.36, 5.252], [0.98, 7.809, 13.031], [3.315, 7.041, 8.553], [1.589, 8.539, 11.714], [10.73, 0.372, 14.716], [8.207, 6.273, 7.399], [3.06, 4.377, 6.306], [7.349, 2.369, 6.995], [6.457, 7.08, 17.928], [10.318, 4.445, 23.143], [6.822, 7.252, 23.198], [8.538, 9.317, 19.154], [1.572, 8.403, 22.767], [10.32, 9.695, 23.144], [8.569, 3.152, 22.772], [4.836, 5.589, 17.524], [1.57, 6.933, 21.377], [1.569, 4.409, 21.185], [3.319, 4.445, 23.138], [1.628, 8.135, 17.689], [4.903, 0.75, 17.773], [3.32, 0.57, 21.668], [6.919, 0.336, 19.44], [8.572, 8.402, 22.772], [6.817, 2.002, 23.199], [6.819, 0.566, 21.674], [1.57, 3.153, 22.766], [8.568, 1.682, 21.385], [10.348, 1.523, 15.727], [3.321, 5.819, 21.668], [8.603, 4.113, 19.003], [5.078, 9.658, 21.186], [8.511, 7.822, 17.543], [3.321, 7.255, 23.194], [5.076, 4.41, 21.187], [5.07, 3.153, 22.769], [6.767, 2.992, 19.286], [3.224, 5.614, 19.503], [1.467, 9.664, 19.067], [8.571, 6.932, 21.382], [4.47, 7.911, 18.36], [6.938, 5.699, 16.277], [8.569, 4.406, 21.188], [1.212, 8.194, 14.945], [10.365, 6.828, 17.958], [3.226, 1.962, 17.106], [5.073, 6.934, 21.38], [10.318, 0.567, 21.671], [10.282, 8.316, 19.361], [8.536, 2.666, 17.537], [4.999, 5.71, 14.374], [6.834, 5.571, 19.386], [8.569, 9.657, 21.189], [6.906, 1.505, 17.695], [6.82, 4.443, 23.146], [10.298, 0.347, 19.481], [10.32, 6.949, 15.745], [1.484, 5.503, 17.52], [1.568, 9.658, 21.184], [10.361, 1.652, 17.723], [10.323, 7.255, 23.195], [5.148, 9.679, 19.029], [5.074, 8.403, 22.769], [1.568, 1.682, 21.377], [1.575, 4.142, 19.044], [8.672, 0.063, 17.494], [6.81, 8.286, 19.523], [10.325, 5.574, 19.564], [6.822, 5.817, 21.672], [5.071, 1.684, 21.379], [10.319, 5.818, 21.67], [6.821, 9.693, 23.147], [3.322, 9.696, 23.137], [3.758, 1.343, 15.316], [3.318, 2.005, 23.192], [1.41, 2.952, 17.379], [5.149, 4.139, 19.101], [3.31, -0.172, 19.626], [10.32, 2.005, 23.196], [6.31, 8.963, 17.038], [3.382, 3.852, 15.925], [1.969, 4.921, 14.798], [9.762, 9.525, 15.001], [5.149, 0.227, 14.702], [8.203, 5.122, 13.571], [-0.129, 4.379, 14.405], [3.444, 3.051, 18.948], [8.738, 5.766, 15.385], [3.091, 6.699, 17.626], [10.322, 3.053, 19.319], [5.831, 8.682, 12.263], [5.285, 4.529, 15.83], [5.608, 3.057, 17.073], [3.277, 1.789, 11.943], [9.182, 5.219, 17.353], [1.635, 10.09, 14.971], [1.711, 0.522, 17.645], [5.83, 7.382, 13.812], [7.642, 7.714, 14.67], [2.65, 6.881, 15.563], [6.552, -0.091, 11.293], [4.715, 8.825, 14.665], [7.995, 9.334, 15.941]]}, "notes_on_the_results": {"known_limit": "Where our DFT code holds a lanthanide's 4f shell in the core, it uses pslibrary's PAW files with an added f projector. That projector was set by agreement with VASP, so a repeat in VASP isn't wholly independent. "}, "run_times": ["melt and quench of 2 cells with the learned potential PET-MAD, 64 runs (167 atoms): 2,134 to 5,450 s each on 4 vCPUs (AMD EPYC, Intel Xeon).", "r²SCAN relaxation in our DFT code, 127 runs (167 atoms): 148 to 1,973 s each on 16 vCPUs (AMD EPYC, Intel Xeon).", "HSE06 single point in our DFT code, 4 runs (167 atoms): 492 to 807 s each on 16 vCPUs (AMD EPYC)."]}